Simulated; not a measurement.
{"formula": "Ag3GeF6", "space_group": "Pnnm", "property": "band gap", "method": {"name": "HSE06, without phonons or spin–orbit coupling", "program": "dft", "known_error": "In our tests HSE06 closed several narrow gaps, of up to 0.3 eV, and an optical one of 0.75 eV. A zero can also be false where the real crystal has a lower symmetry."}, "notes": ["The calculation keeps the crystal's symmetry, so it could miss a gap that needs orbitals or charges to order, or atoms to pair."], "caution": "The crystal's structure or ground state is in some doubt; see the notes after the results.", "values": {"band_gap_eV": 0.0}, "structure": {"cell": {"a": 5.006, "b": 6.998, "c": 7.82}, "sites": [["Ag", "2a", 0, 0, 0], ["Ag", "4f", 0, 0.5, 0.3207], ["Ge", "2b", 0, 0, 0.5], ["F", "4g", 0.2003, 0.3603, 0], ["F", "8h", 0.1378, 0.154, 0.3343]], "relaxed_in": "r²SCAN", "starting_structure": "a calculated one from the Alexandria database"}, "ground_state": {"method": "r²SCAN", "program": "dft", "energy_above_hull_meV_per_atom": 97, "band_gap_eV": 0.0, "magnetic_order": "none"}, "notes_on_the_results": {"notes": ["The remaining notes are on the crystal's structure and ground state.", "In our runs, under 1% of the halogen-rich crystals that began from a measured structure were metals without moments. So the real crystal may distort, split its valences or take moments, and have a gap, though HSE06 seldom opened one in such a metal's own structure."]}, "run_times": {"this_property": ["HSE06 single point with band energies (20 atoms, 64 k-points, bands at 4 k-points): 38 s on 16 vCPUs (AMD EPYC).", "HSE06 single point (20 atoms, 64 k-points): 38 s on 16 vCPUs (AMD EPYC).", "Together these used 20 vCPU-minutes."]}}